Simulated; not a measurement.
{"series": "A molecule breaks one of a surface atom's bonds (the etchant: HCl; the proton's relay: none; the surface: amorphous SiO₂ with 1.4 free OH per nm²; the site: 2; the bond: to *O (a back bond); the atom's bonds to the solid: 3)", "what_changes": "the atom's end groups", "about": "These values are gathered from the members' own records, and the series may have further members that aren't given here. A pair of members is compared in the methods that have both. The methods disagree on it if two put it in opposite orders, each by more than any stated margin, and it's otherwise too close to tell if one is within that margin. Signs are counted likewise. A percentage is null where the mean size is within the margin. Agreement between methods doesn't show that they're right.", "quantities": [{"quantity": "the barrier from the lowest earlier minimum on the surface to the saddle, in eV", "methods_and_checks": ["Plane-wave PAW DFT on slabs in VASP 6.6.1, with no zero-point terms. A learned potential proposed the structures, r²SCAN+rVV10 converged them, and any other method is a single point on those. Where 17 saddles from the same search were set against experiments, mostly for small molecules on silicon and metals, r²SCAN+rVV10's energy from the gas was off by 0.38 eV on average (70% of their mean size), and too low in 16. Against seven measured activation energies of eliminations from silanes, halodisilanes and germanes in the gas, r²SCAN+rVV10 with zero-point terms was off by 0.18 eV on average (8%), and missed our mark on the changes between like reactions (0.28 eV off, or about 100% of their mean size). On those molecules ωB97M-V (7%) and CCSD(T) (5%) met our marks. The highest step of one atom's removal didn't predict the measured activation energies of eight whole etches of Si and SiO₂, and missed our mark. Three of those, all by halogens or their atoms, had a stage for which no path to a stable product was found, and the other five were off by 0.8 eV on average (about 80%). These checks, and any counts of repeated searches, are from calculations in our DFT code, another code. The quickest 26 of 28 steps that were searched afresh in both codes had the same sort of outcome, though in one a search found only a part of the path. Their r²SCAN+rVV10 barriers and other energies differed by a mean 0.018 eV (under 2%), and by at most 0.05 eV but for two reaction energies (0.13 and 0.28 eV), whose searches probably found different products. The other 2 weren't compared. RPBE has no dispersion term, so can put a state that dispersion binds, as it does a large adsorbed molecule, far too high. The methods' agreement is therefore also counted without it. A value “on a cluster” is a hybrid's on the slab, corrected to the named method on a cluster that is cut from it, and so isn't independent of that hybrid's."], "members": [{"member": "(OH)", "note": "Its own record lists a doubt.", "r²SCAN+rVV10": 1.18, "HSE06-D3(BJ)": 1.21, "rev-vdW-DF2": 1.15, "RPBE": 1.04, "ωB97M-V on a cluster": 1.22}, {"member": "F", "note": "Its own record lists a doubt.", "r²SCAN+rVV10": 1.36, "HSE06-D3(BJ)": 1.41, "rev-vdW-DF2": 1.33, "RPBE": 1.25, "ωB97M-V on a cluster": 1.43}], "agreement": {"margin": 0.03, "all methods but RPBE and ωB97M-V on a cluster": {"on_each_member's_sign": {"agree": 2, "disagree": 0}, "on_each_pair's_order": {"agree": 1, "disagree": 0}}, "all methods": {"on_each_member's_sign": {"agree": 2, "disagree": 0}, "on_each_pair's_order": {"agree": 1, "disagree": 0}}, "HSE06-D3(BJ) against r²SCAN+rVV10": {"on_each_member's_sign": {"agree": 2, "disagree": 0}, "on_each_pair's_order": {"agree": 1, "disagree": 0}, "mean_difference": 0.04, "mean_absolute_difference_as_percent_of_the_mean_size": 3.1, "mean_absolute_difference_in_changes_between_members_as_percent_of_their_mean_size": 11.1}, "rev-vdW-DF2 against r²SCAN+rVV10": {"on_each_member's_sign": {"agree": 2, "disagree": 0}, "on_each_pair's_order": {"agree": 1, "disagree": 0}, "mean_difference": -0.03, "mean_absolute_difference_as_percent_of_the_mean_size": 2.4, "mean_absolute_difference_in_changes_between_members_as_percent_of_their_mean_size": 0.0}, "RPBE against r²SCAN+rVV10": {"on_each_member's_sign": {"agree": 2, "disagree": 0}, "on_each_pair's_order": {"agree": 1, "disagree": 0}, "mean_difference": -0.125, "mean_absolute_difference_as_percent_of_the_mean_size": 9.8, "mean_absolute_difference_in_changes_between_members_as_percent_of_their_mean_size": 16.7}, "ωB97M-V on a cluster against r²SCAN+rVV10": {"on_each_member's_sign": {"agree": 2, "disagree": 0}, "on_each_pair's_order": {"agree": 1, "disagree": 0}, "mean_difference": 0.055, "mean_absolute_difference_as_percent_of_the_mean_size": 4.3, "mean_absolute_difference_in_changes_between_members_as_percent_of_their_mean_size": 16.7}}}, {"quantity": "the largest rise on the whole way from the reactants to the products, any desorption included, in eV", "methods_and_checks": ["Plane-wave PAW DFT on slabs in VASP 6.6.1, with no zero-point terms. A learned potential proposed the structures, r²SCAN+rVV10 converged them, and any other method is a single point on those. Where 17 saddles from the same search were set against experiments, mostly for small molecules on silicon and metals, r²SCAN+rVV10's energy from the gas was off by 0.38 eV on average (70% of their mean size), and too low in 16. Against seven measured activation energies of eliminations from silanes, halodisilanes and germanes in the gas, r²SCAN+rVV10 with zero-point terms was off by 0.18 eV on average (8%), and missed our mark on the changes between like reactions (0.28 eV off, or about 100% of their mean size). On those molecules ωB97M-V (7%) and CCSD(T) (5%) met our marks. The highest step of one atom's removal didn't predict the measured activation energies of eight whole etches of Si and SiO₂, and missed our mark. Three of those, all by halogens or their atoms, had a stage for which no path to a stable product was found, and the other five were off by 0.8 eV on average (about 80%). These checks, and any counts of repeated searches, are from calculations in our DFT code, another code. The quickest 26 of 28 steps that were searched afresh in both codes had the same sort of outcome, though in one a search found only a part of the path. Their r²SCAN+rVV10 barriers and other energies differed by a mean 0.018 eV (under 2%), and by at most 0.05 eV but for two reaction energies (0.13 and 0.28 eV), whose searches probably found different products. The other 2 weren't compared. RPBE has no dispersion term, so can put a state that dispersion binds, as it does a large adsorbed molecule, far too high. The methods' agreement is therefore also counted without it. A value “on a cluster” is a hybrid's on the slab, corrected to the named method on a cluster that is cut from it, and so isn't independent of that hybrid's."], "members": [{"member": "(OH)", "note": "Its own record lists a doubt.", "r²SCAN+rVV10": 1.18, "HSE06-D3(BJ)": 1.21, "rev-vdW-DF2": 1.15, "RPBE": 1.17, "ωB97M-V on a cluster": 1.22}, {"member": "F", "note": "Its own record lists a doubt.", "r²SCAN+rVV10": 1.36, "HSE06-D3(BJ)": 1.41, "rev-vdW-DF2": 1.33, "RPBE": 1.41, "ωB97M-V on a cluster": 1.43}], "agreement": {"margin": 0.03, "all methods but RPBE and ωB97M-V on a cluster": {"on_each_member's_sign": {"agree": 2, "disagree": 0}, "on_each_pair's_order": {"agree": 1, "disagree": 0}}, "all methods": {"on_each_member's_sign": {"agree": 2, "disagree": 0}, "on_each_pair's_order": {"agree": 1, "disagree": 0}}, "HSE06-D3(BJ) against r²SCAN+rVV10": {"on_each_member's_sign": {"agree": 2, "disagree": 0}, "on_each_pair's_order": {"agree": 1, "disagree": 0}, "mean_difference": 0.04, "mean_absolute_difference_as_percent_of_the_mean_size": 3.1, "mean_absolute_difference_in_changes_between_members_as_percent_of_their_mean_size": 11.1}, "rev-vdW-DF2 against r²SCAN+rVV10": {"on_each_member's_sign": {"agree": 2, "disagree": 0}, "on_each_pair's_order": {"agree": 1, "disagree": 0}, "mean_difference": -0.03, "mean_absolute_difference_as_percent_of_the_mean_size": 2.4, "mean_absolute_difference_in_changes_between_members_as_percent_of_their_mean_size": 0.0}, "RPBE against r²SCAN+rVV10": {"on_each_member's_sign": {"agree": 2, "disagree": 0}, "on_each_pair's_order": {"agree": 1, "disagree": 0}, "mean_difference": 0.02, "mean_absolute_difference_as_percent_of_the_mean_size": 2.4, "mean_absolute_difference_in_changes_between_members_as_percent_of_their_mean_size": 33.3}, "ωB97M-V on a cluster against r²SCAN+rVV10": {"on_each_member's_sign": {"agree": 2, "disagree": 0}, "on_each_pair's_order": {"agree": 1, "disagree": 0}, "mean_difference": 0.055, "mean_absolute_difference_as_percent_of_the_mean_size": 4.3, "mean_absolute_difference_in_changes_between_members_as_percent_of_their_mean_size": 16.7}}}, {"quantity": "the saddle's energy from the gas, in eV", "methods_and_checks": ["Plane-wave PAW DFT on slabs in VASP 6.6.1, with no zero-point terms. A learned potential proposed the structures, r²SCAN+rVV10 converged them, and any other method is a single point on those. Where 17 saddles from the same search were set against experiments, mostly for small molecules on silicon and metals, r²SCAN+rVV10's energy from the gas was off by 0.38 eV on average (70% of their mean size), and too low in 16. Against seven measured activation energies of eliminations from silanes, halodisilanes and germanes in the gas, r²SCAN+rVV10 with zero-point terms was off by 0.18 eV on average (8%), and missed our mark on the changes between like reactions (0.28 eV off, or about 100% of their mean size). On those molecules ωB97M-V (7%) and CCSD(T) (5%) met our marks. The highest step of one atom's removal didn't predict the measured activation energies of eight whole etches of Si and SiO₂, and missed our mark. Three of those, all by halogens or their atoms, had a stage for which no path to a stable product was found, and the other five were off by 0.8 eV on average (about 80%). These checks, and any counts of repeated searches, are from calculations in our DFT code, another code. The quickest 26 of 28 steps that were searched afresh in both codes had the same sort of outcome, though in one a search found only a part of the path. Their r²SCAN+rVV10 barriers and other energies differed by a mean 0.018 eV (under 2%), and by at most 0.05 eV but for two reaction energies (0.13 and 0.28 eV), whose searches probably found different products. The other 2 weren't compared. RPBE has no dispersion term, so can put a state that dispersion binds, as it does a large adsorbed molecule, far too high. The methods' agreement is therefore also counted without it. A value “on a cluster” is a hybrid's on the slab, corrected to the named method on a cluster that is cut from it, and so isn't independent of that hybrid's."], "members": [{"member": "(OH)", "note": "Its own record lists a doubt.", "r²SCAN+rVV10": 0.69, "HSE06-D3(BJ)": 0.73, "rev-vdW-DF2": 0.69, "RPBE": 1.17, "ωB97M-V on a cluster": 0.81}, {"member": "F", "note": "Its own record lists a doubt.", "r²SCAN+rVV10": 0.89, "HSE06-D3(BJ)": 0.94, "rev-vdW-DF2": 0.88, "RPBE": 1.41, "ωB97M-V on a cluster": 1.04}], "agreement": {"margin": 0.03, "all methods but RPBE and ωB97M-V on a cluster": {"on_each_member's_sign": {"agree": 2, "disagree": 0}, "on_each_pair's_order": {"agree": 1, "disagree": 0}}, "all methods": {"on_each_member's_sign": {"agree": 2, "disagree": 0}, "on_each_pair's_order": {"agree": 1, "disagree": 0}}, "HSE06-D3(BJ) against r²SCAN+rVV10": {"on_each_member's_sign": {"agree": 2, "disagree": 0}, "on_each_pair's_order": {"agree": 1, "disagree": 0}, "mean_difference": 0.045, "mean_absolute_difference_as_percent_of_the_mean_size": 5.7, "mean_absolute_difference_in_changes_between_members_as_percent_of_their_mean_size": 5.0}, "rev-vdW-DF2 against r²SCAN+rVV10": {"on_each_member's_sign": {"agree": 2, "disagree": 0}, "on_each_pair's_order": {"agree": 1, "disagree": 0}, "mean_difference": -0.005, "mean_absolute_difference_as_percent_of_the_mean_size": 0.6, "mean_absolute_difference_in_changes_between_members_as_percent_of_their_mean_size": 5.0}, "RPBE against r²SCAN+rVV10": {"on_each_member's_sign": {"agree": 2, "disagree": 0}, "on_each_pair's_order": {"agree": 1, "disagree": 0}, "mean_difference": 0.5, "mean_absolute_difference_as_percent_of_the_mean_size": 63.3, "mean_absolute_difference_in_changes_between_members_as_percent_of_their_mean_size": 20.0}, "ωB97M-V on a cluster against r²SCAN+rVV10": {"on_each_member's_sign": {"agree": 2, "disagree": 0}, "on_each_pair's_order": {"agree": 1, "disagree": 0}, "mean_difference": 0.135, "mean_absolute_difference_as_percent_of_the_mean_size": 17.1, "mean_absolute_difference_in_changes_between_members_as_percent_of_their_mean_size": 15.0}}}, {"quantity": "the adsorption energy, in eV", "methods_and_checks": ["Plane-wave PAW DFT on slabs in VASP 6.6.1, with no zero-point terms. A learned potential proposed the structures, r²SCAN+rVV10 converged them, and any other method is a single point on those. Where 17 saddles from the same search were set against experiments, mostly for small molecules on silicon and metals, r²SCAN+rVV10's energy from the gas was off by 0.38 eV on average (70% of their mean size), and too low in 16. Against seven measured activation energies of eliminations from silanes, halodisilanes and germanes in the gas, r²SCAN+rVV10 with zero-point terms was off by 0.18 eV on average (8%), and missed our mark on the changes between like reactions (0.28 eV off, or about 100% of their mean size). On those molecules ωB97M-V (7%) and CCSD(T) (5%) met our marks. The highest step of one atom's removal didn't predict the measured activation energies of eight whole etches of Si and SiO₂, and missed our mark. Three of those, all by halogens or their atoms, had a stage for which no path to a stable product was found, and the other five were off by 0.8 eV on average (about 80%). These checks, and any counts of repeated searches, are from calculations in our DFT code, another code. The quickest 26 of 28 steps that were searched afresh in both codes had the same sort of outcome, though in one a search found only a part of the path. Their r²SCAN+rVV10 barriers and other energies differed by a mean 0.018 eV (under 2%), and by at most 0.05 eV but for two reaction energies (0.13 and 0.28 eV), whose searches probably found different products. The other 2 weren't compared. RPBE has no dispersion term, so can put a state that dispersion binds, as it does a large adsorbed molecule, far too high. The methods' agreement is therefore also counted without it. A value “on a cluster” is a hybrid's on the slab, corrected to the named method on a cluster that is cut from it, and so isn't independent of that hybrid's."], "members": [{"member": "(OH)", "note": "Its own record lists a doubt.", "r²SCAN+rVV10": -0.5, "HSE06-D3(BJ)": -0.49, "rev-vdW-DF2": -0.47, "RPBE": 0.14, "ωB97M-V on a cluster": -0.42}, {"member": "F", "note": "Its own record lists a doubt.", "r²SCAN+rVV10": -0.48, "HSE06-D3(BJ)": -0.47, "rev-vdW-DF2": -0.45, "RPBE": 0.16, "ωB97M-V on a cluster": -0.4}], "agreement": {"margin": 0.03, "all methods but RPBE and ωB97M-V on a cluster": {"on_each_member's_sign": {"agree": 2, "disagree": 0}, "on_each_pair's_order": {"agree": 0, "disagree": 0, "too_close_to_tell": 1}}, "all methods": {"on_each_member's_sign": {"agree": 0, "disagree": 2}, "on_each_pair's_order": {"agree": 0, "disagree": 0, "too_close_to_tell": 1}}, "HSE06-D3(BJ) against r²SCAN+rVV10": {"on_each_member's_sign": {"agree": 2, "disagree": 0}, "on_each_pair's_order": {"agree": 0, "disagree": 0, "too_close_to_tell": 1}, "mean_difference": 0.01, "mean_absolute_difference_as_percent_of_the_mean_size": 2.0, "mean_absolute_difference_in_changes_between_members_as_percent_of_their_mean_size": null}, "rev-vdW-DF2 against r²SCAN+rVV10": {"on_each_member's_sign": {"agree": 2, "disagree": 0}, "on_each_pair's_order": {"agree": 0, "disagree": 0, "too_close_to_tell": 1}, "mean_difference": 0.03, "mean_absolute_difference_as_percent_of_the_mean_size": 6.1, "mean_absolute_difference_in_changes_between_members_as_percent_of_their_mean_size": null}, "RPBE against r²SCAN+rVV10": {"on_each_member's_sign": {"agree": 0, "disagree": 2}, "on_each_pair's_order": {"agree": 0, "disagree": 0, "too_close_to_tell": 1}, "mean_difference": 0.64, "mean_absolute_difference_as_percent_of_the_mean_size": 130.6, "mean_absolute_difference_in_changes_between_members_as_percent_of_their_mean_size": null}, "ωB97M-V on a cluster against r²SCAN+rVV10": {"on_each_member's_sign": {"agree": 2, "disagree": 0}, "on_each_pair's_order": {"agree": 0, "disagree": 0, "too_close_to_tell": 1}, "mean_difference": 0.08, "mean_absolute_difference_as_percent_of_the_mean_size": 16.3, "mean_absolute_difference_in_changes_between_members_as_percent_of_their_mean_size": null}}}, {"quantity": "the reaction energy, in eV", "methods_and_checks": ["Plane-wave PAW DFT on slabs in VASP 6.6.1, with no zero-point terms. A learned potential proposed the structures, r²SCAN+rVV10 converged them, and any other method is a single point on those. Where 17 saddles from the same search were set against experiments, mostly for small molecules on silicon and metals, r²SCAN+rVV10's energy from the gas was off by 0.38 eV on average (70% of their mean size), and too low in 16. Against seven measured activation energies of eliminations from silanes, halodisilanes and germanes in the gas, r²SCAN+rVV10 with zero-point terms was off by 0.18 eV on average (8%), and missed our mark on the changes between like reactions (0.28 eV off, or about 100% of their mean size). On those molecules ωB97M-V (7%) and CCSD(T) (5%) met our marks. The highest step of one atom's removal didn't predict the measured activation energies of eight whole etches of Si and SiO₂, and missed our mark. Three of those, all by halogens or their atoms, had a stage for which no path to a stable product was found, and the other five were off by 0.8 eV on average (about 80%). These checks, and any counts of repeated searches, are from calculations in our DFT code, another code. The quickest 26 of 28 steps that were searched afresh in both codes had the same sort of outcome, though in one a search found only a part of the path. Their r²SCAN+rVV10 barriers and other energies differed by a mean 0.018 eV (under 2%), and by at most 0.05 eV but for two reaction energies (0.13 and 0.28 eV), whose searches probably found different products. The other 2 weren't compared. RPBE has no dispersion term, so can put a state that dispersion binds, as it does a large adsorbed molecule, far too high. The methods' agreement is therefore also counted without it. A value “on a cluster” is a hybrid's on the slab, corrected to the named method on a cluster that is cut from it, and so isn't independent of that hybrid's."], "members": [{"member": "(OH)", "note": "Its own record lists a doubt.", "r²SCAN+rVV10": -1.52, "HSE06-D3(BJ)": -1.55, "rev-vdW-DF2": -1.33, "RPBE": -0.97, "ωB97M-V on a cluster": -1.46}, {"member": "F", "note": "Its own record lists a doubt.", "r²SCAN+rVV10": -1.3, "HSE06-D3(BJ)": -1.34, "rev-vdW-DF2": -1.11, "RPBE": -0.89, "ωB97M-V on a cluster": -1.25}], "agreement": {"margin": 0.03, "all methods but RPBE and ωB97M-V on a cluster": {"on_each_member's_sign": {"agree": 2, "disagree": 0}, "on_each_pair's_order": {"agree": 1, "disagree": 0}}, "all methods": {"on_each_member's_sign": {"agree": 2, "disagree": 0}, "on_each_pair's_order": {"agree": 1, "disagree": 0}}, "HSE06-D3(BJ) against r²SCAN+rVV10": {"on_each_member's_sign": {"agree": 2, "disagree": 0}, "on_each_pair's_order": {"agree": 1, "disagree": 0}, "mean_difference": -0.035, "mean_absolute_difference_as_percent_of_the_mean_size": 2.5, "mean_absolute_difference_in_changes_between_members_as_percent_of_their_mean_size": 4.5}, "rev-vdW-DF2 against r²SCAN+rVV10": {"on_each_member's_sign": {"agree": 2, "disagree": 0}, "on_each_pair's_order": {"agree": 1, "disagree": 0}, "mean_difference": 0.19, "mean_absolute_difference_as_percent_of_the_mean_size": 13.5, "mean_absolute_difference_in_changes_between_members_as_percent_of_their_mean_size": 0.0}, "RPBE against r²SCAN+rVV10": {"on_each_member's_sign": {"agree": 2, "disagree": 0}, "on_each_pair's_order": {"agree": 1, "disagree": 0}, "mean_difference": 0.48, "mean_absolute_difference_as_percent_of_the_mean_size": 34.0, "mean_absolute_difference_in_changes_between_members_as_percent_of_their_mean_size": 63.6}, "ωB97M-V on a cluster against r²SCAN+rVV10": {"on_each_member's_sign": {"agree": 2, "disagree": 0}, "on_each_pair's_order": {"agree": 1, "disagree": 0}, "mean_difference": 0.055, "mean_absolute_difference_as_percent_of_the_mean_size": 3.9, "mean_absolute_difference_in_changes_between_members_as_percent_of_their_mean_size": 4.5}}}]}